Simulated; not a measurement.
{"series": "Loss of NEt2 from M(NEt2)2 as a radical, in the gas", "what_changes": "the central atom, M", "about": "These values are gathered from the members' own records, and the series may have further members that aren't given here. A pair of members is compared in the methods that have both. The methods disagree on it if two put it in opposite orders, each by more than any stated margin, and it's otherwise too close to tell if one is within that margin. Signs are counted likewise. A percentage is null where the mean size is within the margin. Agreement between methods doesn't show that they're right.", "quantities": [{"quantity": "the reaction's enthalpy at 298 K, in kJ/mol", "methods_and_checks": ["Single points, in Gaussian bases, on PBE0-D3(BJ) structures, with shared vibrational and spin–orbit terms. CCSD(T) is in a triple-zeta basis, with MP2's correction to quadruple zeta. A member may never have been made. The check that follows covers only the members that are marked as within it. On 36 measured main-group bond enthalpies (nearly all to H, halogens or alkyls, and none of them to Ga or In), ωB97M-V is off by a mean of 10 kJ/mol (3.1%), and passes the marks that were set beforehand."], "members": [{"member": "Be(NEt2)2", "ωB97M-V": 443.5, "PBE0-D3(BJ)": 410.1, "r²SCAN-D4": 396.0, "ωB97M(2)": 429.0, "CCSD(T)": 435.0}, {"member": "Mg(NEt2)2", "ωB97M-V": 306.2, "PBE0-D3(BJ)": 280.4, "r²SCAN-D4": 271.3, "ωB97M(2)": 293.8, "CCSD(T)": 306.4}, {"member": "Ca(NEt2)2", "ωB97M-V": 289.4, "PBE0-D3(BJ)": 268.0, "r²SCAN-D4": 265.1, "ωB97M(2)": 276.0, "CCSD(T)": 290.1}, {"member": "Sr(NEt2)2", "ωB97M-V": 269.1, "PBE0-D3(BJ)": 249.5, "r²SCAN-D4": 245.4, "ωB97M(2)": 257.4, "CCSD(T)": 271.3}, {"member": "Ba(NEt2)2", "ωB97M-V": 272.6, "PBE0-D3(BJ)": 253.5, "r²SCAN-D4": 250.4, "ωB97M(2)": 260.5, "CCSD(T)": 264.4}, {"member": "Zn(NEt2)2", "ωB97M-V": 305.0, "PBE0-D3(BJ)": 288.4, "r²SCAN-D4": 281.3, "ωB97M(2)": 313.5, "CCSD(T)": 325.8}, {"member": "Cd(NEt2)2", "note": "CCSD(T) is unsure for Cd(NEt2), whose T1 diagnostic is 0.049. The DFT code warned of Cd(NEt2) in CCSD(T) (reference not lowest), so that method's value is less sure.", "ωB97M-V": 239.9, "PBE0-D3(BJ)": 214.2, "r²SCAN-D4": 201.0, "ωB97M(2)": 242.8, "CCSD(T)": 240.7}, {"member": "Ge(NEt2)2", "ωB97M-V": 274.3, "PBE0-D3(BJ)": 263.5, "r²SCAN-D4": 254.8, "ωB97M(2)": 284.8, "CCSD(T)": 280.9}, {"member": "Sn(NEt2)2", "ωB97M-V": 240.1, "PBE0-D3(BJ)": 228.9, "r²SCAN-D4": 221.8, "ωB97M(2)": 249.7, "CCSD(T)": 247.5}, {"member": "Pb(NEt2)2", "ωB97M-V": 179.7, "PBE0-D3(BJ)": 171.9, "r²SCAN-D4": 164.8, "ωB97M(2)": 190.8, "CCSD(T)": 189.8}, {"member": "S(NEt2)2", "ωB97M-V": 194.2, "PBE0-D3(BJ)": 182.7, "r²SCAN-D4": 163.8, "ωB97M(2)": 199.4, "CCSD(T)": 196.1}, {"member": "Se(NEt2)2", "ωB97M-V": 169.8, "PBE0-D3(BJ)": 159.8, "r²SCAN-D4": 144.5, "ωB97M(2)": 179.9, "CCSD(T)": 179.7}, {"member": "Te(NEt2)2", "ωB97M-V": 165.1, "PBE0-D3(BJ)": 156.3, "r²SCAN-D4": 139.6, "ωB97M(2)": 175.0, "CCSD(T)": 176.7}], "agreement": {"margin": 4.0, "all methods": {"on_each_member's_sign": {"agree": 13, "disagree": 0}, "on_each_pair's_order": {"agree": 71, "disagree": 2, "too_close_to_tell": 5}}, "PBE0-D3(BJ) against ωB97M-V": {"on_each_member's_sign": {"agree": 13, "disagree": 0}, "on_each_pair's_order": {"agree": 73, "disagree": 0, "too_close_to_tell": 5}, "mean_difference": -17.1, "mean_absolute_difference_as_percent_of_the_mean_size": 6.6, "mean_absolute_difference_in_changes_between_members_as_percent_of_their_mean_size": 11.0}, "r²SCAN-D4 against ωB97M-V": {"on_each_member's_sign": {"agree": 13, "disagree": 0}, "on_each_pair's_order": {"agree": 73, "disagree": 0, "too_close_to_tell": 5}, "mean_difference": -26.9, "mean_absolute_difference_as_percent_of_the_mean_size": 10.4, "mean_absolute_difference_in_changes_between_members_as_percent_of_their_mean_size": 12.0}, "ωB97M(2) against ωB97M-V": {"on_each_member's_sign": {"agree": 13, "disagree": 0}, "on_each_pair's_order": {"agree": 73, "disagree": 1, "too_close_to_tell": 4}, "mean_difference": 0.285, "mean_absolute_difference_as_percent_of_the_mean_size": 3.9, "mean_absolute_difference_in_changes_between_members_as_percent_of_their_mean_size": 14.7}, "CCSD(T) against ωB97M-V": {"on_each_member's_sign": {"agree": 13, "disagree": 0}, "on_each_pair's_order": {"agree": 73, "disagree": 0, "too_close_to_tell": 5}, "mean_difference": 4.27, "mean_absolute_difference_as_percent_of_the_mean_size": 2.7, "mean_absolute_difference_in_changes_between_members_as_percent_of_their_mean_size": 11.1}}}, {"quantity": "the length of the bond that breaks, in Å", "methods_and_checks": ["Relaxed in PBE0-D3(BJ), in the DFT code. On 33 measured gas-phase bond lengths, PBE0-D3(BJ) is off by a mean of 0.009 Å (0.5%), and passes the marks that were set beforehand."], "members": [{"member": "Be(NEt2)2", "PBE0-D3(BJ)": 1.515}, {"member": "Mg(NEt2)2", "PBE0-D3(BJ)": 1.909}, {"member": "Ca(NEt2)2", "PBE0-D3(BJ)": 2.189}, {"member": "Sr(NEt2)2", "PBE0-D3(BJ)": 2.316}, {"member": "Ba(NEt2)2", "PBE0-D3(BJ)": 2.424}, {"member": "Zn(NEt2)2", "PBE0-D3(BJ)": 1.801}, {"member": "Cd(NEt2)2", "PBE0-D3(BJ)": 2.005}, {"member": "Ge(NEt2)2", "PBE0-D3(BJ)": 1.846}, {"member": "Sn(NEt2)2", "PBE0-D3(BJ)": 2.047}, {"member": "Pb(NEt2)2", "PBE0-D3(BJ)": 2.158}, {"member": "S(NEt2)2", "PBE0-D3(BJ)": 1.683}, {"member": "Se(NEt2)2", "PBE0-D3(BJ)": 1.853}, {"member": "Te(NEt2)2", "PBE0-D3(BJ)": 2.024}]}]}